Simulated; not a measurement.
{"formula": "BaZnSn2S6", "space_group": "C2/c", "property": "Mössbauer parameters", "of": {"nucleus": "119Sn"}, "method": {"name": "r²SCAN+rVV10", "program": "dft", "known_error": "In our tests its isomer shifts missed 27 measured ones by 0.12 mm/s on average, and its splittings were typically a quarter off, and too large for tin(II)."}, "notes": ["The parameters are for atoms at rest. Velocities are for the γ ray of 23.87 keV. The splitting has the sign of eQVzz, for the excited level's tabulated quadrupole moment Q of −132 mb (Stone, IAEA, INDC(NDS)-0833, 2021).", "The isomer shift is against CaSnO₃ or SnO₂, from the density at the nucleus by a straight line that is fitted to the measured shifts of 27 sites. How well it ranks similar crystals hasn't been tested.", "Spin–orbit coupling is left out, which can move the gradients at and beside Sn. In our tests it moved some heavy elements' by next to nothing, and Bi's in Bi₂Se₃ by over half.", "Where the asymmetry is near 1, the signs and Vzz's axis say little.", "The remaining notes are on the crystal's structure and ground state.", "The gap in r²SCAN+rVV10 is typically 20 to 30% too narrow, by our tests."], "values": {"sites": {"Sn": {"isomer_shift_mm_per_s": 1.36, "quadrupole_splitting_mm_per_s": -1.48, "Vzz_1e21_V_per_m2": 15.7, "asymmetry": 0.94, "Vzz_axis": "towards a neighbouring S"}}}, "structure": {"cell": {"a": 14.096, "b": 11.77, "c": 6.894, "beta": 116.11}, "sites": [["Ba", "4e", 0, 0.1933, 0.25], ["Zn", "4e", 0, 0.6435, 0.25], ["Sn", "8f", 0.233, 0.1022, 0.8917], ["S", "8f", 0.0981, 0.419, 0.1022], ["S", "8f", 0.1276, 0.0221, 0.0548], ["S", "8f", 0.1532, 0.2798, 0.7186]], "relaxed_in": "r²SCAN+rVV10", "starting_structure": "a calculated one from the Alexandria database"}, "ground_state": {"method": "r²SCAN+rVV10", "program": "dft", "energy_above_hull_meV_per_atom": 91, "magnetic_order": "none"}, "notes_on_the_results": {"notes": ["By Löwdin's projections, Sn's valence shell holds 1.18 s and 1.95 p electrons, of which the p orbital along the axis of Vzz holds 0.62 electrons, and the two across it 0.66 each on average. These counts move charge from anions to cations, so they compare only between sites with like neighbours, and to about 0.03 electron. In our tests an imbalance of under 0.2 electron followed the gradient poorly. In a few test crystals an s electron was worth about +3.6 mm/s of shift, and a p electron −0.4."]}, "run_times": {"this_property": ["r²SCAN+rVV10 single point with electric field gradients (20 atoms, 90 k-points): 16 s on 16 vCPUs (AMD EPYC).", "r²SCAN+rVV10 single point (20 atoms, 90 k-points): 25 s on 16 vCPUs (AMD EPYC).", "Together these used 11 vCPU-minutes."]}}